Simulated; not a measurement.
{"material": "Ni₂In₃ on 3C-SiC(001)", "family": "contacts to silicon carbide", "design": {"semiconductor": "3C-SiC", "face": "(001)", "contact": "Ni2In3"}, "name": "Ni₂In₃ on 3C-SiC(001)", "semiconductor": "3C-SiC", "semiconductor_face": "(001)", "contact": "Ni2In3", "contact_structure": "relaxed from COD 1538148", "contact_space_group": "P-3m1", "spin": "none, so any magnetic order is left out", "terminating_element": null, "segregated_element": null, "method": "Periodic cells of alternating semiconductor and contact, each with two interfaces and its own orientation of the contact, which takes the strain. The learned potential PET-MAD chose each cell's endings and arrangement. Our DFT code then relaxed all but the semiconductor's middle in r²SCAN (PAW, 480 eV). A barrier joins r²SCAN's Fermi level to the bulk's HSE06 band edges through the electrostatic potential in that middle, with spin–orbit coupling in the valence edge. It and the interface energy are means of the cell's two interfaces. The interface energy is against the bulk semiconductor and the strained contact, whose strain energy is the learned potential's, at the chemical potentials given, which are in the middle of any range that is left free, and against the pure element for any added atoms. That with no reservoir has each cell at the potentials that favour it least, of those that the two crystals allow. A relaxation has settled once its forces are under 0.12 eV/Å and the next step promises under 0.03 eV, or once they are under 0.35 eV/Å and two steps have gained under 0.03 eV.", "check_against_measurements": {"summary": "This method failed its comparison with measurements on such contacts. Against 8 published barriers of cleanly laid or reacted contacts on bare 6H-SiC, it was 0.39 eV off (root mean square), and 0.18 eV too high on average. Seven more, on oxygen-covered 3C-SiC, were 0.71 eV too low. Over all 15, the difference between two contacts was 0.51 eV off, which is worse than the 0.41 eV of predicting none, and had the right sign in only 12 of 23 pairs that differ by 0.2 eV or more. Most compounds, and interface energies, are unchecked. The calculated gaps are 0.11 to 0.14 eV under the measured ones in Hara's thesis (Kyoto University). So these values are this method's, and aren't known to be a real contact's.", "properties": {}}, "notes": ["every interface is clean and at 0 K; the search lets the outer 3 to 4 Å of each crystal mix, which for a reactive metal can take up most or all of the contact, as that may be only 11 Å thick", "the search is short and can miss the lowest arrangement, and the barriers have no image lowering or band bending", "the k-mesh is shifted to leave out the zone's centre, so states at a band's very edge aren't sampled; a negative barrier means that the Fermi level lies in the band, and its size is rough", "VASP supplied the band edges' small steps from the k-mesh to the true extrema, and the spin–orbit shift"], "electron_barrier_eV": 0.5, "hole_barrier_eV": 1.73, "hse06_band_gap_eV": 2.22, "interface_energy_J_per_m2": 1.85, "interface_energy_with_no_reservoir_J_per_m2": 2.19, "values_are": "means over the cells", "cells_without_a_result": 0, "barrier_standard_error_eV": 0.19, "barrier_standard_error_is": "from the 0.27 eV by which such a contact's cells usually scatter", "chemical_potentials_against_the_elements_eV": {"Si": -0.36, "C": -0.36, "Ni": -0.28, "In": -0.19}, "cells": [{"contact_face": "(01-11)", "contact_strains_percent": [0.4, -0.7], "area_angstrom2": 56.9, "formula": "C60In24Ni17Si66", "electron_barrier_eV": 0.39, "hole_barrier_eV": 1.84, "interface_energy_J_per_m2": 1.76, "rough_electron_barriers_at_the_semiconductors_upper_and_lower_faces_from_the_field_in_its_middle_eV": [0.68, 0.1], "k_mesh": [4, 4, 1], "largest_force_eV_per_angstrom": 0.056, "relaxation_settled": true, "thickest_mixed_layer_angstrom": 0.0, "contact_atoms": 41, "contact_atoms_over_3.6_angstrom_from_the_semiconductors": 26, "structure_from_the_learned_potential": {"lattice_angstrom": [[3.079, 6.157, 0.0], [-6.157, 6.157, 0.0], [2.822, -3.336, 36.56]], "species": ["In", "In", "Ni", "Ni", "In", "In", "In", "In", "Ni", "Ni", "In", "In", "Si", "Si", "Si", "Si", "Si", "Si", "C", "C", "C", "C", "C", "C", "Si", "Si", "Si", "Si", "Si", "Si", "C", "C", "C", "C", "C", "C", "Si", "Si", "Si", "Si", "Si", "Si", "C", "C", "C", "C", "C", "C", "Si", "Si", "Si", "Si", "Si", "Si", "C", "C", "C", "C", "C", "C", "Si", "Si", "Si", "Si", "Si", "Si", "C", "C", "C", "C", "C", "C", "Si", "Si", "Si", "Si", "Si", "Si", "C", "C", "C", "C", "C", "C", "Si", "Si", "Si", "Si", "Si", "Si", "C", "C", "C", "C", "C", "C", "Si", "Si", "Si", "Si", "Si", "Si", "C", "C", "C", "C", "C", "C", "Si", "Si", "Si", "Si", "Si", "Si", "C", "C", "C", "C", "C", "C", "Si", "Si", "Si", "Si", "Si", "Si", "C", "C", "C", "C", "C", "C", "Si", "Si", "Si", "Si", "Si", "Si", "Ni", "Ni", "Ni", "Ni", "In", "In", "Ni", "In", "In", "In", "In", "Ni", "Ni", "In", "In", "In", "In", "Ni", "Ni", "In", "In", "Ni", "Ni", "In", "In", "In", "In", "Ni", "Ni"], "cartesian_positions_angstrom": [[-0.669, 0.791, -14.77], [-3.742, 3.873, -14.78], [-1.209, 3.295, -14.268], [-4.287, 6.375, -14.272], [-1.58, 5.958, -14.088], [-4.659, 9.036, -14.092], [0.26, 8.064, -12.608], [-2.814, 11.14, -12.61], [-3.063, 4.632, -12.202], [0.017, 1.553, -12.201], [-0.169, 4.252, -12.164], [-3.25, 7.332, -12.165], [1.651, 4.638, -10.364], [-1.429, 7.717, -10.365], [-4.426, 4.617, -10.348], [-1.347, 1.538, -10.349], [-1.851, 4.632, -10.276], [-4.93, 7.71, -10.276], [-1.528, 9.23, -9.275], [1.551, 6.152, -9.276], [-1.537, 6.182, -9.268], [1.542, 3.102, -9.268], [-4.633, 6.158, -9.254], [-1.554, 3.08, -9.255], [-3.074, 9.235, -8.182], [0.005, 6.154, -8.183], [-0.008, 3.106, -8.17], [-3.086, 6.184, -8.169], [-3.077, 12.304, -8.156], [0.001, 9.225, -8.156], [-0.001, 1.548, -7.094], [-3.079, 4.626, -7.093], [-3.079, 10.767, -7.083], [-0.001, 7.687, -7.086], [-3.08, 7.71, -7.084], [-0.002, 4.63, -7.083], [-4.616, 4.62, -5.988], [-1.539, 1.54, -5.99], [-1.542, 4.623, -5.988], [-4.62, 7.702, -5.99], [-1.539, 7.697, -5.987], [1.538, 4.618, -5.987], [-1.54, 3.08, -4.906], [-1.541, 6.16, -4.902], [-1.538, 9.237, -4.904], [-4.619, 6.16, -4.906], [1.537, 3.08, -4.903], [1.541, 6.158, -4.904], [3.079, 6.157, -3.81], [0.0, 3.079, -3.81], [0.0, 6.157, -3.81], [0.0, 9.236, -3.81], [-3.079, 6.157, -3.81], [-3.079, 9.236, -3.81], [0.0, 1.539, -2.721], [0.0, 4.618, -2.721], [0.0, 7.696, -2.721], [-3.079, 4.618, -2.721], [-3.079, 7.696, -2.721], [-3.079, 10.775, -2.721], [-1.539, 10.775, -1.633], [-4.618, 7.696, -1.633], [1.539, 4.618, -1.633], [1.539, 7.696, -1.633], [-1.539, 4.618, -1.633], [-1.539, 7.696, -1.633], [-4.618, 6.157, -0.544], [1.539, 3.079, -0.544], [1.539, 6.157, -0.544], [-1.539, 3.079, -0.544], [-1.539, 6.157, -0.544], [-1.539, 9.236, -0.544], [0.0, 9.236, 0.544], [-3.079, 6.157, 0.544], [-3.079, 9.236, 0.544], [3.079, 6.157, 0.544], [0.0, 3.079, 0.544], [0.0, 6.157, 0.544], [-3.079, 4.618, 1.633], [-3.079, 7.696, 1.633], [-3.079, 10.775, 1.633], [0.0, 1.539, 1.633], [0.0, 4.618, 1.633], [0.0, 7.696, 1.633], [1.539, 7.696, 2.721], [-1.539, 4.618, 2.721], [-1.539, 7.696, 2.721], [-1.539, 10.775, 2.721], [-4.618, 7.696, 2.721], [1.539, 4.618, 2.721], [-1.539, 3.079, 3.81], [-1.539, 6.157, 3.81], [-1.539, 9.236, 3.81], [-4.618, 6.157, 3.81], [1.539, 3.079, 3.81], [1.539, 6.157, 3.81], [3.079, 6.155, 4.899], [-0.0, 3.075, 4.899], [0.0, 6.155, 4.898], [0.001, 9.234, 4.898], [-3.078, 6.154, 4.898], [-3.078, 9.234, 4.899], [-3.078, 7.693, 5.988], [-0.003, 4.614, 5.989], [0.002, 7.696, 5.989], [-3.077, 4.614, 5.991], [-3.079, 10.776, 5.992], [0.0, 1.535, 5.992], [-1.538, 7.694, 7.075], [1.535, 4.617, 7.078], [-4.615, 7.691, 7.079], [-4.615, 4.614, 7.08], [-1.539, 4.61, 7.082], [1.539, 7.69, 7.084], [-1.527, 6.155, 8.164], [-4.609, 9.235, 8.164], [-1.552, 9.23, 8.171], [-4.605, 6.152, 8.177], [1.516, 6.152, 8.18], [-1.536, 3.07, 8.182], [3.07, 6.14, 9.238], [-0.017, 9.214, 9.255], [-3.043, 6.16, 9.258], [0.026, 3.076, 9.257], [-3.088, 9.239, 9.272], [-0.024, 6.154, 9.296], [0.011, 1.528, 10.297], [-3.051, 4.612, 10.305], [-3.098, 10.768, 10.361], [-3.058, 7.708, 10.371], [0.027, 4.612, 10.392], [-0.067, 7.684, 10.397], [-4.617, 7.435, 11.365], [-1.536, 4.295, 11.372], [-1.538, 1.567, 11.398], [-4.596, 4.722, 11.403], [1.561, 4.793, 11.538], [-1.593, 7.941, 11.579], [1.945, 6.4, 13.093], [-1.096, 9.569, 13.102], [-4.655, 6.128, 13.146], [-1.586, 2.934, 13.147], [0.957, 2.636, 13.537], [-2.222, 5.363, 13.68], [-2.613, 7.845, 13.8], [-0.02, 7.469, 14.43], [-3.055, 10.625, 14.458], [-0.958, 3.506, 15.589], [-4.164, 6.603, 15.622], [-4.525, 9.176, 16.15], [-1.51, 6.098, 16.169], [-1.874, 8.742, 16.464], [1.2, 5.686, 16.46], [-3.039, 4.556, 17.633], [0.047, 1.504, 17.678], [-3.432, 7.229, 18.015], [-0.35, 4.158, 18.002], [-3.95, 9.781, 18.602], [-0.88, 6.694, 18.61], [-1.452, 9.206, 19.194], [1.623, 6.13, 19.19], [-4.942, 5.725, 19.621], [-1.876, 2.662, 19.622], [-2.976, 7.668, 20.628], [0.109, 4.587, 20.625], [-3.361, 10.397, 21.156], [-0.281, 7.32, 21.155]]}, "structure_relaxed_in_r2scan": {"lattice_angstrom": [[3.079, 6.157, 0.0], [-6.157, 6.157, 0.0], [2.822, -3.326, 36.561]], "species": ["In", "In", "Ni", "Ni", "In", "In", "In", "In", "Ni", "Ni", "In", "In", "Si", "Si", "Si", "Si", "Si", "Si", "C", "C", "C", "C", "C", "C", "Si", "Si", "Si", "Si", "Si", "Si", "C", "C", "C", "C", "C", "C", "Si", "Si", "Si", "Si", "Si", "Si", "C", "C", "C", "C", "C", "C", "Si", "Si", "Si", "Si", "Si", "Si", "C", "C", "C", "C", "C", "C", "Si", "Si", "Si", "Si", "Si", "Si", "C", "C", "C", "C", "C", "C", "Si", "Si", "Si", "Si", "Si", "Si", "C", "C", "C", "C", "C", "C", "Si", "Si", "Si", "Si", "Si", "Si", "C", "C", "C", "C", "C", "C", "Si", "Si", "Si", "Si", "Si", "Si", "C", "C", "C", "C", "C", "C", "Si", "Si", "Si", "Si", "Si", "Si", "C", "C", "C", "C", "C", "C", "Si", "Si", "Si", "Si", "Si", "Si", "C", "C", "C", "C", "C", "C", "Si", "Si", "Si", "Si", "Si", "Si", "Ni", "Ni", "Ni", "Ni", "In", "In", "Ni", "In", "In", "In", "In", "Ni", "Ni", "In", "In", "In", "In", "Ni", "Ni", "In", "In", "Ni", "Ni", "In", "In", "In", "In", "Ni", "Ni"], "cartesian_positions_angstrom": [[-0.686, 0.765, -14.741], [-3.758, 3.847, -14.751], [-1.207, 3.284, -14.277], [-4.284, 6.365, -14.279], [-1.6, 5.935, -14.093], [-4.68, 9.012, -14.095], [0.284, 8.051, -12.593], [-2.791, 11.122, -12.595], [-3.077, 4.626, -12.202], [0.004, 1.546, -12.2], [-0.195, 4.215, -12.161], [-3.274, 7.293, -12.16], [1.637, 4.635, -10.378], [-1.441, 7.713, -10.378], [-4.41, 4.613, -10.347], [-1.334, 1.535, -10.347], [-1.845, 4.635, -10.275], [-4.924, 7.713, -10.274], [-1.53, 9.229, -9.273], [1.548, 6.15, -9.273], [-1.533, 6.187, -9.264], [1.546, 3.108, -9.264], [-4.63, 6.154, -9.247], [-1.552, 3.076, -9.247], [-3.074, 9.232, -8.182], [0.004, 6.154, -8.182], [-0.007, 3.11, -8.168], [-3.085, 6.188, -8.168], [-3.078, 12.298, -8.157], [0.001, 9.22, -8.156], [0.002, 1.546, -7.09], [-3.076, 4.625, -7.09], [-3.079, 10.764, -7.076], [0.0, 7.686, -7.076], [-3.079, 7.709, -7.074], [-0.0, 4.631, -7.075], [-4.615, 4.619, -5.99], [-1.537, 1.541, -5.99], [-1.542, 4.624, -5.989], [-4.62, 7.703, -5.989], [-1.538, 7.696, -5.985], [1.54, 4.617, -5.986], [-1.54, 3.081, -4.903], [-1.542, 6.158, -4.898], [-1.536, 9.237, -4.901], [-4.618, 6.16, -4.903], [1.537, 3.08, -4.898], [1.542, 6.158, -4.901], [3.079, 6.157, -3.81], [0.0, 3.079, -3.81], [0.0, 6.157, -3.81], [0.0, 9.236, -3.81], [-3.079, 6.157, -3.81], [-3.079, 9.236, -3.81], [0.0, 1.539, -2.721], [0.0, 4.618, -2.721], [0.0, 7.696, -2.721], [-3.079, 4.618, -2.721], [-3.079, 7.696, -2.721], [-3.079, 10.775, -2.721], [-1.539, 10.775, -1.633], [-4.618, 7.696, -1.633], [1.539, 4.618, -1.633], [1.539, 7.696, -1.633], [-1.539, 4.618, -1.633], [-1.539, 7.696, -1.633], [-4.618, 6.157, -0.544], [1.539, 3.079, -0.544], [1.539, 6.157, -0.544], [-1.539, 3.079, -0.544], [-1.539, 6.157, -0.544], [-1.539, 9.236, -0.544], [0.0, 9.236, 0.544], [-3.079, 6.157, 0.544], [-3.079, 9.236, 0.544], [3.079, 6.157, 0.544], [0.0, 3.079, 0.544], [0.0, 6.157, 0.544], [-3.079, 4.618, 1.633], [-3.079, 7.696, 1.633], [-3.079, 10.775, 1.633], [0.0, 1.539, 1.633], [0.0, 4.618, 1.633], [0.0, 7.696, 1.633], [1.539, 7.696, 2.721], [-1.539, 4.618, 2.721], [-1.539, 7.696, 2.721], [-1.539, 10.775, 2.721], [-4.618, 7.696, 2.721], [1.539, 4.618, 2.721], [-1.539, 3.079, 3.81], [-1.539, 6.157, 3.81], [-1.539, 9.236, 3.81], [-4.618, 6.157, 3.81], [1.539, 3.079, 3.81], [1.539, 6.157, 3.81], [3.079, 6.156, 4.902], [-0.0, 3.075, 4.903], [-0.0, 6.156, 4.904], [0.001, 9.234, 4.901], [-3.078, 6.154, 4.902], [-3.079, 9.236, 4.904], [-3.077, 7.692, 5.986], [-0.002, 4.613, 5.988], [0.004, 7.698, 5.988], [-3.078, 4.613, 5.988], [-3.078, 10.778, 5.99], [0.0, 1.535, 5.992], [-1.537, 7.695, 7.076], [1.536, 4.618, 7.08], [-4.615, 7.69, 7.08], [-4.614, 4.614, 7.083], [-1.54, 4.609, 7.083], [1.54, 7.693, 7.088], [-1.526, 6.154, 8.157], [-4.608, 9.234, 8.157], [-1.55, 9.23, 8.166], [-4.606, 6.151, 8.174], [1.521, 6.153, 8.176], [-1.536, 3.072, 8.182], [3.068, 6.141, 9.242], [-0.02, 9.218, 9.257], [-3.04, 6.158, 9.254], [0.032, 3.076, 9.257], [-3.088, 9.238, 9.272], [-0.022, 6.155, 9.292], [0.006, 1.525, 10.294], [-3.052, 4.612, 10.303], [-3.092, 10.766, 10.362], [-3.057, 7.705, 10.364], [0.037, 4.613, 10.382], [-0.057, 7.687, 10.392], [-4.619, 7.438, 11.353], [-1.524, 4.325, 11.375], [-1.537, 1.577, 11.399], [-4.594, 4.728, 11.398], [1.564, 4.786, 11.532], [-1.587, 7.907, 11.57], [1.934, 6.392, 13.1], [-1.075, 9.584, 13.113], [-4.649, 6.148, 13.143], [-1.577, 2.945, 13.152], [0.977, 2.654, 13.513], [-2.193, 5.391, 13.649], [-2.564, 7.862, 13.755], [-0.011, 7.479, 14.429], [-3.046, 10.645, 14.455], [-0.97, 3.51, 15.568], [-4.152, 6.636, 15.584], [-4.553, 9.196, 16.153], [-1.526, 6.109, 16.164], [-1.882, 8.764, 16.448], [1.187, 5.686, 16.434], [-3.045, 4.581, 17.652], [0.05, 1.517, 17.686], [-3.448, 7.246, 17.992], [-0.378, 4.172, 17.992], [-3.954, 9.803, 18.584], [-0.884, 6.718, 18.59], [-1.466, 9.219, 19.214], [1.604, 6.143, 19.205], [-4.96, 5.733, 19.637], [-1.89, 2.665, 19.633], [-2.986, 7.66, 20.62], [0.097, 4.578, 20.616], [-3.385, 10.383, 21.171], [-0.303, 7.307, 21.173]]}}, {"contact_face": "(10-10)", "contact_strains_percent": [0.4, -4.9], "area_angstrom2": 66.3, "formula": "C63In30Ni21Si70", "electron_barrier_eV": 0.61, "hole_barrier_eV": 1.61, "interface_energy_J_per_m2": 1.94, "rough_electron_barriers_at_the_semiconductors_upper_and_lower_faces_from_the_field_in_its_middle_eV": [0.55, 0.66], "k_mesh": [4, 4, 1], "largest_force_eV_per_angstrom": 0.081, "relaxation_settled": true, "thickest_mixed_layer_angstrom": 0.0, "contact_atoms": 51, "contact_atoms_over_3.6_angstrom_from_the_semiconductors": 34, "structure_from_the_learned_potential": {"lattice_angstrom": [[3.079, 6.157, 0.0], [-9.236, 3.079, 0.0], [3.639, 1.327, 35.511]], "species": ["In", "In", "Ni", "In", "Ni", "Ni", "In", "In", "In", "In", "In", "In", "Ni", "Ni", "Si", "Si", "Si", "Si", "Si", "Si", "Si", "C", "C", "C", "C", "C", "C", "C", "Si", "Si", "Si", "Si", "Si", "Si", "Si", "C", "C", "C", "C", "C", "C", "C", "Si", "Si", "Si", "Si", "Si", "Si", "Si", "C", "C", "C", "C", "C", "C", "C", "Si", "Si", "Si", "Si", "Si", "Si", "Si", "C", "C", "C", "C", "C", "C", "C", "Si", "Si", "Si", "Si", "Si", "Si", "Si", "C", "C", "C", "C", "C", "C", "C", "Si", "Si", "Si", "Si", "Si", "Si", "Si", "C", "C", "C", "C", "C", "C", "C", "Si", "Si", "Si", "Si", "Si", "Si", "Si", "C", "C", "C", "C", "C", "C", "C", "Si", "Si", "Si", "Si", "Si", "Si", "Si", "C", "C", "C", "C", "C", "C", "C", "Si", "Si", "Si", "Si", "Si", "Si", "Si", "C", "C", "C", "C", "C", "C", "C", "Si", "Si", "Si", "Si", "Si", "Si", "Si", "Ni", "Ni", "Ni", "Ni", "Ni", "In", "In", "In", "In", "Ni", "In", "In", "Ni", "In", "In", "In", "In", "In", "In", "Ni", "Ni", "Ni", "Ni", "Ni", "Ni", "In", "In", "In", "In", "In", "In", "In", "In", "In", "Ni", "Ni", "Ni"], "cartesian_positions_angstrom": [[1.243, 4.228, -14.845], [-2.79, 3.162, -14.79], [-3.347, 5.832, -14.78], [-3.84, 8.415, -14.782], [0.763, 6.767, -14.733], [-7.388, 4.837, -14.709], [-1.475, 7.114, -13.578], [-5.543, 6.377, -13.372], [-0.373, 1.819, -13.36], [-3.071, 4.625, -12.405], [-6.655, 3.897, -12.297], [0.503, 5.304, -12.271], [-3.492, 7.46, -12.136], [-2.67, 1.772, -12.133], [-4.604, 1.553, -10.574], [-4.839, 7.685, -10.35], [-1.339, 1.561, -10.341], [-1.512, 4.644, -10.338], [-4.64, 4.604, -10.33], [-8.068, 4.601, -10.237], [1.923, 4.63, -10.231], [-1.521, 6.211, -9.331], [-4.634, 3.042, -9.323], [-1.508, 3.114, -9.258], [-4.652, 6.136, -9.256], [-7.696, 6.158, -9.234], [1.577, 6.182, -9.214], [-7.737, 3.058, -9.209], [-3.072, 6.164, -8.218], [-3.083, 3.083, -8.213], [0.008, 6.184, -8.198], [-6.167, 3.058, -8.198], [0.005, 3.118, -8.143], [-6.163, 6.124, -8.141], [-9.236, 3.083, -8.096], [-3.08, 4.624, -7.121], [-3.081, 1.557, -7.102], [-3.077, 7.685, -7.102], [-0.004, 4.655, -7.078], [-6.155, 4.587, -7.079], [0.003, 1.567, -7.055], [-6.162, 7.676, -7.054], [-4.618, 1.541, -6.001], [-1.548, 4.628, -6.0], [-4.611, 4.611, -5.998], [-1.546, 1.554, -5.988], [-4.611, 7.686, -5.987], [1.533, 4.624, -5.977], [-7.691, 4.616, -5.977], [-1.544, 3.09, -4.903], [-1.542, 6.162, -4.906], [-7.697, 6.159, -4.896], [1.537, 6.167, -4.9], [-4.615, 3.076, -4.906], [-4.614, 6.149, -4.903], [-7.695, 3.072, -4.9], [0.0, 0.0, -3.81], [0.0, 3.079, -3.81], [-6.157, 3.079, -3.81], [-6.157, 6.157, -3.81], [0.0, 6.157, -3.81], [-3.079, 3.079, -3.81], [-3.079, 6.157, -3.81], [0.0, 1.539, -2.721], [0.0, 4.618, -2.721], [-6.157, 4.618, -2.721], [-6.157, 7.696, -2.721], [-3.079, 1.539, -2.721], [-3.079, 4.618, -2.721], [-3.079, 7.696, -2.721], [-4.618, 7.696, -1.633], [-7.696, 4.618, -1.633], [-4.618, 1.539, -1.633], [-4.618, 4.618, -1.633], [1.539, 4.618, -1.633], [-1.539, 1.539, -1.633], [-1.539, 4.618, -1.633], [-7.696, 3.079, -0.544], [-7.696, 6.157, -0.544], [-4.618, 3.079, -0.544], [-4.618, 6.157, -0.544], [1.539, 6.157, -0.544], [-1.539, 3.079, -0.544], [-1.539, 6.157, -0.544], [-3.079, 6.157, 0.544], [-6.157, 3.079, 0.544], [0.0, 6.157, 0.544], [-3.079, 3.079, 0.544], [-6.157, 6.157, 0.544], [0.0, 0.0, 0.544], [0.0, 3.079, 0.544], [-3.079, 7.696, 1.633], [-6.157, 4.618, 1.633], [-3.079, 1.539, 1.633], [-3.079, 4.618, 1.633], [-6.157, 7.696, 1.633], [0.0, 1.539, 1.633], [0.0, 4.618, 1.633], [-1.539, 4.618, 2.721], [-4.618, 1.539, 2.721], [1.539, 4.618, 2.721], [-1.539, 1.539, 2.721], [-4.618, 4.618, 2.721], [-4.618, 7.696, 2.721], [-7.696, 4.618, 2.721], [-1.539, 6.157, 3.81], [-4.618, 3.079, 3.81], [1.539, 6.157, 3.81], [-1.539, 3.079, 3.81], [-4.618, 6.157, 3.81], [-7.696, 3.079, 3.81], [1.539, 3.079, 3.81], [0.004, 3.074, 4.902], [0.002, 6.15, 4.896], [-6.161, 6.163, 4.902], [-0.002, -0.005, 4.907], [-3.076, 3.08, 4.897], [-3.077, 6.15, 4.896], [-6.159, 3.082, 4.894], [-3.082, 7.694, 5.972], [-3.08, 1.533, 5.976], [-6.161, 4.626, 5.983], [0.008, 4.612, 5.995], [-3.067, 4.614, 5.997], [0.014, 1.533, 6.001], [-6.182, 7.696, 6.017], [-1.541, 1.534, 7.06], [-4.625, 1.543, 7.055], [-4.613, 7.696, 7.063], [-4.626, 4.611, 7.063], [-1.514, 4.614, 7.088], [-7.676, 4.621, 7.101], [1.506, 4.603, 7.133], [-4.619, 6.15, 8.127], [-1.526, 3.064, 8.142], [-4.631, 3.079, 8.142], [-7.65, 3.074, 8.159], [-1.525, 6.161, 8.164], [1.509, 6.154, 8.202], [1.512, 3.061, 8.26], [-0.027, 6.544, 9.223], [-9.199, 3.162, 9.226], [-3.067, 3.139, 9.228], [-6.12, 6.28, 9.245], [-3.093, 6.118, 9.25], [-6.126, 2.902, 9.291], [-0.084, 2.71, 9.332], [-3.192, 4.597, 10.882], [-5.685, 7.742, 10.884], [-3.037, 7.545, 10.928], [-3.112, 1.749, 10.943], [-1.052, 3.212, 11.448], [-5.78, 4.736, 11.479], [1.245, 4.109, 11.763], [-0.69, 0.735, 11.797], [-1.195, 5.8, 11.846], [-3.801, 6.11, 12.896], [-7.396, 2.533, 12.952], [-3.393, 3.379, 13.055], [-7.917, 5.031, 13.118], [-6.054, 6.395, 14.2], [-0.845, 2.578, 14.24], [-1.872, 7.355, 14.216], [-3.587, 5.034, 15.493], [0.558, 6.016, 15.355], [-7.717, 3.991, 15.523], [-3.059, 2.434, 15.564], [1.09, 3.474, 15.676], [-4.121, 7.56, 15.522], [-5.839, 5.601, 16.831], [-1.731, 6.641, 16.775], [-0.752, 1.526, 16.763], [-5.363, 3.014, 16.87], [-1.216, 4.093, 16.932], [-6.378, 8.151, 16.879], [-3.922, 6.826, 18.126], [-2.937, 1.71, 18.119], [1.191, 2.68, 18.168], [-5.628, 4.533, 19.41], [-1.494, 5.593, 19.449], [-0.549, 0.411, 19.362], [-5.123, 1.959, 19.474], [-1.037, 2.982, 19.4], [-6.136, 7.058, 19.454]]}, "structure_relaxed_in_r2scan": {"lattice_angstrom": [[3.079, 6.157, 0.0], [-9.236, 3.079, 0.0], [3.612, 1.345, 35.491]], "species": ["In", "In", "Ni", "In", "Ni", "Ni", "In", "In", "In", "In", "In", "In", "Ni", "Ni", "Si", "Si", "Si", "Si", "Si", "Si", "Si", "C", "C", "C", "C", "C", "C", "C", "Si", "Si", "Si", "Si", "Si", "Si", "Si", "C", "C", "C", "C", "C", "C", "C", "Si", "Si", "Si", "Si", "Si", "Si", "Si", "C", "C", "C", "C", "C", "C", "C", "Si", "Si", "Si", "Si", "Si", "Si", "Si", "C", "C", "C", "C", "C", "C", "C", "Si", "Si", "Si", "Si", "Si", "Si", "Si", "C", "C", "C", "C", "C", "C", "C", "Si", "Si", "Si", "Si", "Si", "Si", "Si", "C", "C", "C", "C", "C", "C", "C", "Si", "Si", "Si", "Si", "Si", "Si", "Si", "C", "C", "C", "C", "C", "C", "C", "Si", "Si", "Si", "Si", "Si", "Si", "Si", "C", "C", "C", "C", "C", "C", "C", "Si", "Si", "Si", "Si", "Si", "Si", "Si", "C", "C", "C", "C", "C", "C", "C", "Si", "Si", "Si", "Si", "Si", "Si", "Si", "Ni", "Ni", "Ni", "Ni", "Ni", "In", "In", "In", "In", "Ni", "In", "In", "Ni", "In", "In", "In", "In", "In", "In", "Ni", "Ni", "Ni", "Ni", "Ni", "Ni", "In", "In", "In", "In", "In", "In", "In", "In", "In", "Ni", "Ni", "Ni"], "cartesian_positions_angstrom": [[1.277, 4.217, -14.843], [-2.796, 3.135, -14.772], [-3.327, 5.837, -14.784], [-3.81, 8.433, -14.762], [0.771, 6.727, -14.725], [-7.372, 4.85, -14.674], [-1.47, 7.09, -13.559], [-5.494, 6.33, -13.371], [-0.38, 1.857, -13.35], [-3.048, 4.617, -12.401], [-6.652, 3.885, -12.26], [0.514, 5.356, -12.252], [-3.46, 7.444, -12.1], [-2.685, 1.795, -12.116], [-4.602, 1.553, -10.559], [-4.834, 7.685, -10.344], [-1.333, 1.559, -10.33], [-1.503, 4.641, -10.337], [-4.653, 4.604, -10.343], [-8.078, 4.597, -10.246], [1.937, 4.626, -10.258], [-1.528, 6.205, -9.323], [-4.631, 3.043, -9.322], [-1.516, 3.116, -9.254], [-4.647, 6.128, -9.257], [-7.699, 6.16, -9.242], [1.571, 6.17, -9.21], [-7.738, 3.056, -9.2], [-3.075, 6.166, -8.209], [-3.086, 3.078, -8.205], [0.009, 6.176, -8.195], [-6.171, 3.06, -8.195], [0.007, 3.12, -8.146], [-6.166, 6.119, -8.144], [-9.239, 3.076, -8.098], [-3.08, 4.621, -7.111], [-3.079, 1.551, -7.096], [-3.08, 7.687, -7.095], [-0.004, 4.648, -7.071], [-6.157, 4.589, -7.073], [0.003, 1.564, -7.057], [-6.166, 7.672, -7.053], [-4.619, 1.54, -6.002], [-1.547, 4.626, -5.997], [-4.613, 4.613, -5.998], [-1.545, 1.552, -5.989], [-4.615, 7.686, -5.989], [1.533, 4.621, -5.977], [-7.694, 4.615, -5.979], [-1.544, 3.087, -4.899], [-1.542, 6.161, -4.903], [-7.697, 6.157, -4.893], [1.538, 6.165, -4.897], [-4.616, 3.076, -4.904], [-4.614, 6.15, -4.899], [-7.696, 3.072, -4.898], [0.0, 0.0, -3.81], [0.0, 3.079, -3.81], [-6.157, 3.079, -3.81], [-6.157, 6.157, -3.81], [0.0, 6.157, -3.81], [-3.079, 3.079, -3.81], [-3.079, 6.157, -3.81], [0.0, 1.539, -2.721], [0.0, 4.618, -2.721], [-6.157, 4.618, -2.721], [-6.157, 7.696, -2.721], [-3.079, 1.539, -2.721], [-3.079, 4.618, -2.721], [-3.079, 7.696, -2.721], [-4.618, 7.696, -1.633], [-7.696, 4.618, -1.633], [-4.618, 1.539, -1.633], [-4.618, 4.618, -1.633], [1.539, 4.618, -1.633], [-1.539, 1.539, -1.633], [-1.539, 4.618, -1.633], [-7.696, 3.079, -0.544], [-7.696, 6.157, -0.544], [-4.618, 3.079, -0.544], [-4.618, 6.157, -0.544], [1.539, 6.157, -0.544], [-1.539, 3.079, -0.544], [-1.539, 6.157, -0.544], [-3.079, 6.157, 0.544], [-6.157, 3.079, 0.544], [0.0, 6.157, 0.544], [-3.079, 3.079, 0.544], [-6.157, 6.157, 0.544], [0.0, 0.0, 0.544], [0.0, 3.079, 0.544], [-3.079, 7.696, 1.633], [-6.157, 4.618, 1.633], [-3.079, 1.539, 1.633], [-3.079, 4.618, 1.633], [-6.157, 7.696, 1.633], [0.0, 1.539, 1.633], [0.0, 4.618, 1.633], [-1.539, 4.618, 2.721], [-4.618, 1.539, 2.721], [1.539, 4.618, 2.721], [-1.539, 1.539, 2.721], [-4.618, 4.618, 2.721], [-4.618, 7.696, 2.721], [-7.696, 4.618, 2.721], [-1.539, 6.157, 3.81], [-4.618, 3.079, 3.81], [1.539, 6.157, 3.81], [-1.539, 3.079, 3.81], [-4.618, 6.157, 3.81], [-7.696, 3.079, 3.81], [1.539, 3.079, 3.81], [0.003, 3.071, 4.902], [0.003, 6.149, 4.895], [-6.161, 6.161, 4.903], [-0.003, -0.006, 4.908], [-3.074, 3.078, 4.898], [-3.077, 6.148, 4.896], [-6.159, 3.08, 4.893], [-3.08, 7.691, 5.97], [-3.074, 1.53, 5.976], [-6.162, 4.621, 5.98], [0.009, 4.609, 5.987], [-3.068, 4.612, 5.995], [0.015, 1.53, 6.004], [-6.179, 7.694, 6.014], [-1.537, 1.536, 7.065], [-4.621, 1.542, 7.052], [-4.612, 7.691, 7.061], [-4.628, 4.606, 7.063], [-1.511, 4.61, 7.081], [-7.672, 4.615, 7.105], [1.503, 4.6, 7.128], [-4.624, 6.148, 8.118], [-1.526, 3.065, 8.14], [-4.625, 3.072, 8.141], [-7.64, 3.069, 8.159], [-1.523, 6.157, 8.155], [1.517, 6.147, 8.207], [1.511, 3.052, 8.264], [-0.026, 6.531, 9.217], [-9.184, 3.062, 9.23], [-3.065, 3.159, 9.223], [-6.115, 6.322, 9.24], [-3.093, 6.116, 9.23], [-6.116, 2.867, 9.29], [-0.09, 2.797, 9.348], [-3.226, 4.611, 10.875], [-5.743, 7.725, 10.932], [-3.102, 7.517, 10.935], [-3.096, 1.744, 10.943], [-1.047, 3.242, 11.42], [-5.782, 4.784, 11.464], [1.2, 4.18, 11.853], [-0.665, 0.779, 11.754], [-1.236, 5.82, 11.849], [-3.791, 6.134, 12.923], [-7.406, 2.554, 12.928], [-3.38, 3.407, 13.031], [-7.89, 5.044, 13.122], [-6.055, 6.429, 14.189], [-0.829, 2.622, 14.199], [-1.888, 7.423, 14.203], [-3.595, 5.05, 15.483], [0.552, 6.045, 15.408], [-7.707, 4.012, 15.521], [-3.053, 2.453, 15.546], [1.09, 3.49, 15.699], [-4.124, 7.576, 15.542], [-5.837, 5.62, 16.815], [-1.763, 6.656, 16.738], [-0.752, 1.556, 16.722], [-5.36, 3.041, 16.888], [-1.226, 4.103, 16.922], [-6.375, 8.171, 16.878], [-3.927, 6.85, 18.143], [-2.944, 1.721, 18.101], [1.182, 2.685, 18.169], [-5.626, 4.556, 19.43], [-1.501, 5.615, 19.418], [-0.565, 0.417, 19.349], [-5.101, 1.987, 19.489], [-1.054, 2.98, 19.4], [-6.16, 7.069, 19.436]]}}], "notes_on_the_results": {"notes": ["the search could add or remove atoms at the chemical potentials given, as if from a reservoir, and the interface energy includes what that gained; had the two crystals been their only source, with pure elements left over, the same cells would give 2.19 J/m², or less if those elements reacted in turn"]}, "run_times": ["structure search with the learned potential PET-MAD, 3 runs (167 to 184 atoms): 547 to 971 s each on 16 vCPUs (AMD EPYC, Intel Xeon).", "r²SCAN relaxation in our DFT code, 2 runs (167 to 184 atoms): 113 to 150 s each on 16 vCPUs (Intel Xeon).", "r²SCAN single point in our DFT code (167 atoms): 643 s on 16 vCPUs (AMD EPYC).", "r²SCAN single point in our DFT code (184 atoms): 223 s on 16 vCPUs (Intel Xeon)."]}